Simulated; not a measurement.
{"formula": "La2RhPdZn", "space_group": "P2_1/m", "property": "Bader charges", "method": {"name": "r²SCAN, with Bader's analysis of the density", "program": "our DFT code", "known_error": "In our tests on over 100 crystals, our DFT code's and VASP's mean charges of an element differed by 0.01 e in the median, and by about 0.3 e at most, in perchlorates, where our DFT code's match a calculation with all the electrons."}, "notes": ["Sites are numbered by element in the order of the structure's list, and are given only where an element's atoms differ by 0.05 e or more.", "A Bader charge is not an oxidation state: in a salt it's usually smaller, and in an alloy it also counts how the atoms share the space.", "Our own script averages the atoms' charges, and gives any maximum of the density on a bond between two like atoms of a non-metal or metalloid to those atoms.", "Electrons between the atoms, as in an electride, count as an atom's unless the density has a maximum there."], "structure": {"cell": {"a": 7.43, "b": 4.146, "c": 8.046, "beta": 110.89}, "sites": [["La", "2e", 0.0374, 0.25, 0.2115], ["La", "2e", 0.6297, 0.25, 0.3615], ["Rh", "2e", 0.1083, 0.25, 0.6244], ["Pd", "2e", 0.6747, 0.25, 0.8441], ["Zn", "2e", 0.3512, 0.25, 0.9478]], "relaxed_in": "r²SCAN", "starting_structure": "a calculated one from the Alexandria database"}, "values": {"mean_charges_e": {"La": 1.32, "Rh": -1.25, "Pd": -1.33, "Zn": -0.07}, "charges_of_unlike_sites_e": {"La1": 1.36, "La2": 1.29}, "mean_basin_volumes_Å3": {"La": 23.6, "Rh": 23.4, "Pd": 28.1, "Zn": 17.1}}, "ground_state": {"method": "r²SCAN", "program": "our DFT code", "energy_above_hull_meV_per_atom": 44, "magnetic_order": "none"}, "run_times": {"this_property": ["Our DFT code, r²SCAN single point with Bader charges (10 atoms, 384 k-points): 23 s on 16 vCPUs (AMD EPYC)."]}}